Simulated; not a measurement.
{"material": "amorphous Sn₇₁Al₁₅In₁₄ oxide", "family": "amorphous oxide semiconductors", "design": {"base": "Sn", "second": "Al", "second_percent": 15, "third": "In", "third_percent": 14, "fourth": null, "fourth_percent": 0}, "nominal_atomic_percent": {"Al": 5.25, "In": 4.9, "O": 64.97, "Sn": 24.87}, "method": "The learned potential PET-MAD-S 1.6 cooled 6 melts of about 100 atoms (starting temperature 3200 to 3800 K) at 71 to 83 K/ps, with its pressure corrected to DFT's, to 45% of their starting temperature, and then to 300 K in a few ps. r²SCAN+rVV10 then relaxed each glass's atoms and volume at 0 K. Springs kept the hot anions from pairing. So fast a quench leaves more disorder than a real glass has, and the composition may really crystallise or unmix. VASP then calculated the cells in r²SCAN+rVV10 at one k-point, without spin. A cell counts as relaxed if no force is over 0.15 eV/Å. A learned potential proposes how the ions follow a strain or a field, and directions in which it slides are pinned. That can leave one cell's modulus a fifth too high. The moduli are Voigt's averages, an upper bound. Neighbours are counted within 1.32 times the cation's usual distance to its three nearest anions, and their means are over the cations. The mean bond length averages each kind of bond's median. The formation energy is from the elements' crystals and molecules, whose runs had their own cutoff and k-meshes, with no correction. The electrons' responses are plain r²SCAN's. ε∞ is from our DFT code, by perturbation theory on a 3×3×3 mesh, with the cells as VASP had relaxed them. The ions' part of κ is VASP's, with Born charges from a finite field at one k-point. The spectrum is VASP's, of independent electrons on a 3×3×3 mesh, with the empty bands raised by HSE06's shift. Tauc's line is fitted where α is 30,000 to 200,000 per cm, and no gap is given where it ends well below the cells' lowest transitions. The index is at 633 nm, from our DFT code's ε∞, with that spectrum's dispersion.", "check_against_measurements": {"summary": "Against measurements on dense films and bulk glasses of oxides and oxynitrides, this method's mean error, and its root-mean-square error in a change, were: density 1% low and 5% (45 cases); Young's modulus 18% low and 21% (29 cases); index 1% high and 3% (34 cases); dielectric constant κ 3% low and 37% (76 cases); Tauc gap 13% low and 23% (31 cases, and 1 with no value). Over amorphous materials of all sorts, they were 1% high and 2% for 50 bond lengths, and 1% high and 13% for 53 coordination numbers. No formation energy or thermal conductivity was compared. Those cases had ε∞ from VASP's finite field at one k-point, so the index and κ with our DFT code's ε∞ haven't been compared with measurements.", "properties": {"density": {"bar": "met", "least_change_taken_as_resolved": "12%"}, "Young's modulus": {"bar": "missed, with an error in a change of 21% (23% among films), against a bar of 11% and 64% for predicting no change", "least_change_taken_as_resolved": "26%"}, "refractive index": {"bar": "missed, with an error in a change of 4.1% among films, against a bar of 3.5% and 19% for predicting no change", "least_change_taken_as_resolved": "7%"}, "dielectric constant κ": {"bar": "missed, with an error in a change of 37% (45% among films), against a bar of 15% and 90% for predicting no change", "least_change_taken_as_resolved": "57%"}, "mean bond length": {"bar": "missed, with an error in a change of 2.7% among films, against a bar of 2% and 22% for predicting no change", "least_change_taken_as_resolved": "4%"}, "mean coordination number": {"bar": "missed, with an error in a change of 13% (15% among films), against a bar of 10% and 69% for predicting no change", "least_change_taken_as_resolved": "17%"}}}, "density_g_per_cm3": {"mean": 6.277, "standard_error": 0.028, "cells": 6}, "youngs_modulus_gpa": {"mean": 134.325, "standard_error": 3.166, "cells": 6}, "refractive_index": {"mean": 2.082, "standard_error": 0.003, "cells": 4}, "static_dielectric_constant": {"mean": 14.346, "standard_error": 0.307, "cells": 4}, "tauc_gap_ev": {"mean": 2.429, "standard_error": 0.019, "cells": 4}, "mean_coordination": {"mean": 5.742, "standard_error": 0.035, "cells": 6}, "mean_bond_length_angstrom": {"mean": 2.053, "standard_error": 0.002, "cells": 6}, "formation_energy_ev_per_atom": {"mean": -1.932, "standard_error": 0.007, "cells": 6}, "reuss_lower_bound_on_youngs_modulus_gpa": 123.287, "neighbours": {"Al": {"O": {"number": 5.032, "median_distance_angstrom": 1.861}}, "In": {"O": {"number": 5.966, "median_distance_angstrom": 2.172}}, "O": {"Al": {"number": 0.402, "median_distance_angstrom": 1.861}, "In": {"number": 0.446, "median_distance_angstrom": 2.172}, "Sn": {"number": 2.245, "median_distance_angstrom": 2.064}}, "Sn": {"O": {"number": 5.846, "median_distance_angstrom": 2.064}}}, "spectrum": {"note": "Near and below the gap it includes the defect states that so fast a quench leaves.", "photon_energy_ev": [1.4, 1.9, 2.4, 2.9, 3.4, 3.9, 4.4, 4.9, 5.4], "epsilon_2": [0.0, 0.0, 0.029, 0.157, 0.401, 0.637, 0.946, 1.193, 1.47]}, "notes_on_the_results": {"remarks": ["HSE06's highest filled and lowest empty levels at Γ, which may be a defect's, lie 2.11, 2.51, 2.45, 2.31 eV apart in the cells. It puts the six levels on each side of the gap 1.13 eV further apart, on average, than r²SCAN does.", "Tauc's line is fitted to the cells' mean r²SCAN spectrum of independent electrons, raised by that much, where α is 30,000 to 200,000 cm⁻¹. α first reaches 10,000 cm⁻¹ at 2.90 eV and 100,000 cm⁻¹ at 4.45 eV.", "The cells' own indices are 2.089, 2.084, 2.082, 2.073, and those cells' mean density is 6.261 g/cm³."]}, "run_times": ["r²SCAN response to a field in our DFT code, 4 runs (100 atoms): 27 to 33 s each on one H100."]}